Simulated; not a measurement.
{"formula": "Rb2IrBr2F4", "space_group": "I4/mmm", "property": "refractive index and optical absorption", "method": {"name": "r²SCAN by independent particles, moved to HSE06's gap, without excitons, local fields, phonons or spin–orbit coupling", "program": "dft", "known_error": "We have no test on magnets, and in our tests on 54 other crystals with direct gaps over 1.2 eV, it missed the refractive index measured below the gap by 3% on average."}, "notes": ["Spin–orbit coupling, which is left out, may change the gap and this spectrum.", "The onsets share the error of HSE06's gap. In our one test on a magnet of a 4d or 5d metal HSE06's gap was about 2 eV wider than the measured one, and in 44 magnetic insulators of 3d metals it missed by 0.7 eV on average.", "Coordinates of k are in the reciprocal axes of the conventional cell.", "The remaining notes are on the crystal's structure and ground state.", "With spin–orbit coupling a gap in r²SCAN is usually too narrow, so it needn't be nearer the real one than the gap without.", "The magnetic orders were compared without spin–orbit coupling, which is strong on Ir, and can change which is lowest.", "r²SCAN can choose the wrong magnetic order, or give one to a crystal that really has none."], "caution": "Some of these results are doubtful; see the notes after them.", "values": {"refractive_index_at_long_wavelengths": 1.73, "electronic_permittivity": 3.0, "refractive_index_at_589_nm": 1.78, "refractive_index_at_589_nm_by_polarisation": {"across c": 1.68, "along c": 1.97}, "birefringence_at_long_wavelengths": 0.258, "birefringence_at_589_nm": 0.287, "abbe_number": null, "onset_of_direct_absorption_at_1_per_μm_eV": 4.92, "onset_above_band_gap_eV": 3.0, "onset_of_direct_absorption_at_10_per_μm_eV": 4.98, "direct_absorption_at_589_nm_per_μm": 0.3, "efficiency_of_an_ideal_solar_cell_0.5_μm_thick_by_direct_absorption_percent": 3.9}, "structure": {"cell": {"a": 6.899, "c": 8.601}, "sites": [["Rb", "4d", 0, 0.5, 0.25], ["Ir", "2a", 0, 0, 0], ["Br", "4e", 0, 0, 0.2888], ["F", "8h", 0.1985, 0.1985, 0]], "relaxed_in": "r²SCAN", "starting_structure": "a calculated one from the Alexandria database"}, "ground_state": {"method": "r²SCAN", "program": "dft", "energy_above_hull_meV_per_atom": 30, "magnetic_order": "ferromagnetic", "kind_of_order_is_decided_in_this_method": false}, "notes_on_the_results": {"notes": ["Every transition is moved up by 1.36 eV, which makes the least direct gap 1.92 eV, as in HSE06. That is also its band gap.", "The transition across r²SCAN's least direct gap, at the zone-boundary point k = (0, 0, 1), is forbidden or nearly so: its Kane energy 2|p|²/m is under 0.01 eV. The first transition at that point whose mean Kane energy is 1 eV or more lies 3.02 eV higher.", "Direct absorption that is under 1 per μm, but can still matter in a thick piece, begins at the least direct gap of 1.92 eV.", "Some polarisation reaches 1 per μm at 4.64 eV, and each has done so by 4.91 eV. But they don't all reach it at once until 5.09 eV. By axis, it is first reached at 4.64 eV across c and 4.91 eV along c.", "Up to 9 eV, the mean ε₂, smoothed by 0.1 eV, has peaks of 4.3 at 5.4 eV, 4.2 at 5.9 eV and 1.6 at 6.6 eV.", "Light of 589 nm lies above the direct gap, so the index there is the real part of a complex one, which we haven't tested and which can change fast with the wavelength. The mean index rises by 0.0108 from 656 to 486 nm, for an Abbe number of 72.4, which doesn't count, since the crystal absorbs at or near those wavelengths.", "Sunlight (AM1.5G) offers 16.4 mA/cm² above the band gap of 1.92 eV, of which a film 500 nm thick on a mirror, with no reflection at its front, absorbs 2.7. With only the radiative loss of a perfect absorber with that gap, a film's efficiency would be 3.9%. That is as uncertain as the absorption near the edge.", "The shift exceeds the gap that it corrects, so the strength of the absorption near the edge is uncertain. Where that absorption is strong, the index is uncertain too, even at long wavelengths. In a magnet one shift for all transitions is crude, and those within an ion's own shell, which colour many such crystals, are missing. If p, d or f levels of Ir form a band edge, spin–orbit coupling mixes them, which can brighten a weak or forbidden transition, though not one that parity forbids, and can shrink the spread between polarisations.", "The remaining notes are on the crystal's structure and ground state.", "The magnetic order is undecided, since the lowest states are too close to rank with confidence.", "The gap depends on the order: in r²SCAN and on the same k-points, another state, with opposed spins and no net moment, has a gap that is 0.06 eV wider.", "Without a U, the gap in r²SCAN of a compound with moments on an open d shell can be several times too narrow."]}, "run_times": {"this_property": ["HSE06 single point with band energies (9 atoms, 45 k-points, bands at 4 k-points, spin-polarised): 17 s on 16 vCPUs (Intel Xeon).", "r²SCAN single point with independent-particle optics (9 atoms, 192 k-points, 48-point k-mesh for the optics, 83 bands, k·p interpolation between the k-points, spin-polarised): 73 s on 4 vCPUs (Intel Xeon).", "r²SCAN single point with independent-particle optics (9 atoms, 192 k-points, 1 k-point for the optics, 19 empty bands, spin-polarised): 39 s on 4 vCPUs (Intel Xeon).", "Together these used 12 vCPU-minutes."]}}